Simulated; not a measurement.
{"formula": "Hf4SnPN2", "space_group": "P-6m2", "property": "optical response and colour of a metal", "method": {"name": "r²SCAN", "program": "dft", "known_error": "In our tests on 21 metals, its reflectance near 633 nm missed the measured one by 4 percentage points in the median, but by 19 to 28 in copper, TiN and AuAl₂, and in an earlier test by 38 in VN."}, "notes": ["The spectrum is that of independent particles, without local fields or spin–orbit coupling. The free electrons' damping isn't calculated, but taken as 0.1 eV. The transitions between bands are smeared by 0.1 eV, and their lifetimes, which would smooth peaks and dips, are left out.", "A reflectance is a flat surface's at normal incidence, and the colour is that of its mirror reflection in daylight. They and ε are means over polarisations. The film is free-standing and has that mean ε, and the sunlight is AM1.5G. The sphere is far smaller than the wavelength, and a value for a range is a mean over photon energy.", "The lowest plasmon is taken as the first energy at which ε₁ rises through zero with an ε₂ under 2, or under 5 if that zero is sharp. The strongest peak of energy loss can lie far higher. Over 8 eV ε₁ often grazes zero, so the plasmon can be many eV wide, and another zero could have counted. Its energy hasn't been tested against measurement."], "values": {"unscreened_plasma_energy_of_free_electrons_eV": 4.6, "least_unscreened_plasma_energy_over_polarisations_eV": 2.84, "polarisation_of_plasmon_and_onset": "across c", "lowest_plasmon_eV": 17.1, "interband_onset_eV": null, "reflectance_percent": {"450 nm": 57, "550 nm": 56, "633 nm": 54, "650 nm": 55}, "permittivity_at_633_nm": {"ε1": 2.3, "ε2": 21}, "interband_ε2": {"0.5 eV": 56, "0.75 eV": 39, "1 eV": 27, "1.25 eV": 26, "1.5 eV": 24, "2 eV": 21, "3 eV": 15, "5 eV": 8.5}, "colour_CIELAB": {"L*": 79, "a*": 0, "b*": -1, "C*": 1}, "sunlight_absorbed_by_an_opaque_piece_percent": 41, "daylight_through_a_10_nm_film_percent": 20, "width_of_hyperbolic_range_eV": 0.0, "absorption_of_a_small_sphere_in_water_um2_per_um3": {"400 to 700 nm": 14, "700 to 1350 nm": 5.2}, "mean_interband_ε2_from_800_to_2500_nm": 33}, "structure": {"cell": {"a": 3.326, "c": 13.05}, "sites": [["Hf", "2g", 0, 0, 0.3652], ["Hf", "2h", "1/3", "2/3", 0.1786], ["Sn", "1a", 0, 0, 0], ["P", "1d", "1/3", "2/3", 0.5], ["N", "2i", "2/3", "1/3", 0.2707]], "relaxed_in": "r²SCAN", "starting_structure": "a calculated one from the Open Quantum Materials Database"}, "ground_state": {"method": "r²SCAN", "program": "dft", "energy_above_hull_meV_per_atom": 111, "magnetic_order": "none"}, "notes_on_the_results": {"notes": ["The free electrons' plasma energy is 4.60 eV (5.3 across c and 2.8 along c). The plasmon is given for light polarised across c, where the crystal conducts best. That polarisation's ε₁ first rises through zero at 4.57 eV, but with an ε₂ of 6.4 that is too damped to count as a plasmon. The lowest zero that is sharp, or has little loss, is the plasmon at 17.10 eV.", "For light polarised across c, the ε₂ of the transitions between bands is already over 1 at 0.3 eV, the lowest energy that is looked at, so no onset is given. A clear window, in which it stays under 1 just above the plasmon, is looked for only where the plasmon lies under 5 eV.", "At 633 nm, by axis, ε is −2.1 + 21i across c and 11 + 22i along c. Depending on the polarisation, it reflects 56% across c and 50% along c, a contrast of 6 points.", "The absorption of a small sphere of it in water has no strong, clear peak between 0.5 and 5 eV, but rises to 54 μm² per μm³ by 5 eV. The sphere's plasmon needs ε₁ near −3.5 and a small ε₂.", "From 1.18 eV to 2.80 eV, ε₁ is negative for one polarisation and positive for another, and that is the widest of several such stretches. But to count as hyperbolic it has to be larger in size than ε₂ in both, and no such range is 0.05 eV wide. Within that stretch it comes nearest at 1.76 eV, where ε is −5.9 + 24i across c and 10 + 20i along c."]}, "run_times": {"this_property": ["r²SCAN single point with independent-particle optics (8 atoms, 676 k-points, 127 bands, k·p interpolation between the k-points): 1.7 min on 4 vCPUs (AMD EPYC)."]}}